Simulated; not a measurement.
{"formula": "Fr2ZrI6", "space_group": "Fm-3m", "property": "electric field gradients and quadrupole couplings", "method": {"name": "r²SCAN+rVV10", "program": "dft", "known_error": "In our tests on 74 crystals, 83 quadrupole couplings of various elements lay typically 10% from the measured ones, and within 25% four times in five, though small ones can be far off."}, "notes": ["The gradients are for atoms at rest. Vzz is the tensor's principal value of largest size. A coupling is the size of eQVzz/h, for the isotope's tabulated quadrupole moment Q (Stone, IAEA, INDC(NDS)-0833, 2021).", "Spin–orbit coupling is left out, which can move the gradients at and beside I. In our tests it moved some heavy elements' by next to nothing, and Bi's in Bi₂Se₃ by over half.", "The remaining notes are on the crystal's structure and ground state.", "Nearly all the compounds of Fr from which the hull is built are copies of like elements' compounds, so a missing competing phase is likelier than usual.", "The gap of a halide in r²SCAN+rVV10 is typically 25 to 35% too narrow, by our tests.", "With spin–orbit coupling a gap in r²SCAN+rVV10 is usually too narrow, so it needn't be nearer the real one than the gap without."], "values": {"sites": {"Fr": {"Vzz_1e21_V_per_m2": 0.0}, "Zr": {"Vzz_1e21_V_per_m2": 0.0}, "I": {"Vzz_1e21_V_per_m2": 19.7, "asymmetry": 0.0, "Vzz_axis": "along ⟨100⟩ (towards a neighbouring Zr)", "isotope": "127I", "quadrupole_coupling_size_MHz": 327, "highest_NQR_line_MHz": 98.1}}}, "structure": {"cell": {"a": 11.673}, "sites": [["Fr", "8c", 0.25, 0.25, 0.25], ["Zr", "4a", 0, 0, 0], ["I", "24e", 0.2457, 0, 0]], "relaxed_in": "r²SCAN+rVV10", "starting_structure": "a guess, made by putting other elements into another crystal's structure, with its cell estimated from like compounds, by learned potentials and a fit to DFT's volumes"}, "ground_state": {"method": "r²SCAN+rVV10", "program": "dft", "energy_above_hull_meV_per_atom": 0, "magnetic_order": "none"}, "notes_on_the_results": {"notes": ["Among the atoms of I, Vzz lies along 3 different directions.", "By Löwdin's projections, I's p orbital along the axis of Vzz holds 1.69 electrons, and the two across it 1.86 each on average. These counts move charge from anions to cations, so they compare only between sites with like neighbours, and to about 0.03 electron. In our tests an imbalance of under 0.2 electron followed the gradient poorly."]}, "run_times": {"this_property": ["r²SCAN+rVV10 single point with electric field gradients (9 atoms, 5×5×5 k-mesh): 47 s on 4 vCPUs (Intel Xeon).", "r²SCAN+rVV10 single point (9 atoms, 5×5×5 k-mesh): 37 s on 4 vCPUs (Intel Xeon).", "Together these used 5.6 vCPU-minutes."]}}